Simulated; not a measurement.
{"material": "amorphous SiO₂/largely crystalline HfO₂ with an oxide layer of 75% Lu and 25% Nb", "family": "dipole layers between amorphous silica and largely crystalline hafnia", "design": {"dopant": "Lu", "codopant": "Nb", "share": 25}, "added_cations_1e14_per_cm2": {"Lu": 5.44, "Nb": 1.81}, "method": "Learned potentials made this structure. NEP89 quenched the two films, and PET-MAD relaxed them, and then, with every mass set to 25 u, melted the middle of the stack at 5000 K, held it at 3200 K for 4.5 ps, cooled it to 1400 K in 9 ps and then to 100 K, and relaxed it. r²SCAN at 500 eV (PAW, Γ point, dipole correction) then relaxed it for up to 12 steps, towards 0.12 eV/Å. Atoms tagged 0 stayed where the potentials put them, and those tagged 2 moved as one body. The undoped stacks' and crystalline oxides' values were calculated beforehand in the DFT code, with the same PAW files. A threshold shift is the vacuum step of a blank, which is the same stack with a layer of HfO₂, less this stack's.", "check_against_measurements": "This method missed its check: for six elements, differences between mean shifts were 0.32 V off, where 0.25 was allowed and predicting no change gives 0.44. That supports a large change's direction, and not its size. The other quantities are unchecked. No measured shift was compared for Lu. No measured shift was compared for Nb.", "limits": "There is no silicon channel, gate metal or fixed charge, and the layer was put at the interface by hand. The potentials have no explicit long-range electrostatics. PET-MAD's energies favour large dipoles more than r²SCAN's do, so it probably exaggerates differences between layers. The slab's free faces can set its gap. The melt's height is fixed by an assumed volume for each oxide, which the added thickness mostly repeats.", "note": "This is one small glass. Its step scatters from glass to glass by 0.6 to 1.2 V, depending on the layer, so only the mean of many is a prediction. A state's shares are as the DFT code divides it among the atoms, and another division would give other shares.", "zero_of_the_shifts": "The blank only adds HfO₂ to HfO₂, which should shift nothing, yet its vacuum step lies 0.26 ± 0.05 V from that of the stack with no layer, for an unknown cause. So the zero of these shifts is unsure by about that much, and those from the blank were mostly more negative than the measured ones. This layer's mean shift is negative from the blank and positive from the stack with no layer, so the calculation doesn't show which way it moves a threshold.", "threshold_shift_of_all_cells_V": {"mean": -0.088, "standard_error": 0.078, "cells": 126, "mean_from_the_stack_with_no_layer": 0.186}, "r2SCAN": {"vacuum_step_hafnia_less_silica_eV": -1.593, "slab_gap_eV": 3.466, "highest_filled_state_shares": {"Si": 0.0, "O": 0.95, "Hf": 0.05, "Lu": 0.0, "Nb": 0.0}, "lowest_empty_state_shares": {"Si": 0.01, "O": 0.31, "Hf": 0.01, "Lu": 0.04, "Nb": 0.63}, "threshold_shift_V": -0.339, "largest_force_left_eV_per_angstrom": 0.079, "dopants": {"Lu": {"effective_coordination_number": 5.34, "oxygen_bond_angstrom": 2.216, "share_of_its_oxygens_on_Si": 0.19, "share_of_its_oxygens_on_Hf": 0.65}, "Nb": {"effective_coordination_number": 4.61, "oxygen_bond_angstrom": 1.92, "share_of_its_oxygens_on_Si": 0.3, "share_of_its_oxygens_on_Hf": 0.3}}, "Si_O_Si_bridges": 44, "oxygens_on_one_Si": 8, "O_O_bonds": 0}, "structure_from_the_learned_potentials": {"cell_angstrom": [10.5, 10.5, 29.0], "elements": "Si O O O O Si Si O O O Si O Si O O Si Si O Si Si O O O O O O O Si O O Si O O O O O O O Si O Si Si O O Si O Si O O O O Si O O O O Si O O O Si O O Si O O Si O O Si Si Si O Hf Hf O O O O O O O O Hf O Hf O O O O O Hf O Hf O Hf O O O O O Hf Hf O O Hf Hf O O O O O Hf Hf O O O O Hf Hf O O O O Hf Hf O O O O Hf Hf O O Hf Hf O Hf Hf O O O Hf O O O Lu Lu O O O O O O Lu O Lu O O Lu Nb O O O Lu Nb", "tags": "0000010110110111001010101011001011000011011001010110110111100001101001002212221211111122212121211221211122121112221111221221121112222221122122111111111111111111111111", "positions_angstrom": [[2.89, 8.423, 5.601], [7.888, 6.806, 5.949], [8.286, 2.009, 6.927], [9.665, 8.575, 5.453], [4.387, 8.602, 5.026], [7.26, 10.344, 11.189], [6.776, 9.222, 8.482], [4.111, 3.464, 9.542], [10.499, 7.996, 12.043], [8.072, 8.752, 7.619], [9.918, 8.876, 10.86], [0.272, 5.612, 10.034], [1.938, 3.24, 6.668], [6.511, 7.934, 9.448], [8.002, 5.994, 13.377], [9.351, 6.231, 9.591], [1.843, 8.073, 8.142], [3.144, 2.26, 6.188], [4.403, 3.002, 14.054], [1.388, 6.0, 6.143], [6.087, 2.148, 10.276], [4.971, 0.527, 5.436], [2.66, 8.835, 12.372], [1.742, 9.541, 5.244], [8.302, 5.676, 10.67], [8.966, 5.626, 8.137], [6.154, 9.269, 11.716], [7.385, 5.546, 11.962], [0.643, 9.047, 7.601], [0.4, 2.81, 6.364], [0.447, 1.127, 9.925], [2.182, 4.626, 5.905], [4.256, 7.904, 10.525], [7.205, 0.278, 14.761], [7.006, 9.18, 5.191], [5.868, 2.868, 5.88], [1.496, 6.551, 7.674], [10.315, 5.756, 5.845], [2.767, 7.884, 11.095], [6.114, 6.546, 11.733], [8.16, 8.385, 6.024], [6.293, 2.555, 11.793], [7.283, 1.249, 12.121], [10.125, 0.452, 5.973], [8.85, 5.644, 6.514], [2.057, 1.528, 9.881], [0.329, 9.528, 6.063], [1.948, 8.181, 9.72], [4.987, 1.571, 7.939], [10.166, 2.022, 10.997], [2.44, 6.34, 11.482], [9.874, 1.693, 6.945], [7.095, 10.424, 9.548], [4.876, 2.575, 12.549], [2.157, 7.042, 5.166], [2.402, 9.704, 15.166], [5.786, 7.889, 10.892], [1.979, 3.879, 10.932], [8.707, 9.763, 11.542], [5.635, 9.435, 7.356], [4.702, 1.822, 6.347], [6.578, 3.609, 8.242], [3.113, 8.473, 7.218], [1.258, 5.28, 11.235], [0.366, 10.062, 10.311], [1.97, 3.516, 8.253], [2.544, 3.063, 9.674], [10.328, 1.296, 8.43], [8.047, 4.34, 6.05], [5.422, 2.738, 8.967], [7.188, 3.207, 6.772], [5.518, 9.542, 5.742], [3.458, 1.978, 22.147], [10.457, 0.507, 23.54], [1.8, 7.5, 18.56], [6.953, 1.977, 22.151], [5.202, 4.465, 23.917], [5.208, 6.906, 23.967], [5.189, 3.247, 20.31], [5.209, 9.714, 23.913], [8.583, 1.83, 16.698], [0.552, 5.971, 18.642], [8.713, 8.565, 20.339], [5.048, 7.516, 18.571], [6.692, 1.004, 19.678], [10.28, 4.528, 19.81], [10.454, 4.505, 21.96], [10.452, 7.229, 22.154], [10.462, 9.756, 21.955], [10.154, 3.323, 18.238], [1.71, 9.712, 23.911], [1.763, 1.13, 14.966], [3.455, 4.506, 21.961], [3.664, 4.537, 19.788], [10.455, 1.98, 22.153], [6.976, 4.447, 19.791], [1.524, 8.575, 20.206], [3.456, 7.226, 22.157], [8.703, 4.465, 23.915], [6.988, 3.143, 18.339], [6.96, 7.225, 22.148], [1.782, 2.065, 18.574], [7.492, 6.552, 15.183], [3.246, 6.453, 19.486], [1.71, 1.653, 23.963], [3.458, 0.507, 23.538], [5.091, 1.672, 18.587], [8.701, 6.909, 23.974], [5.826, 7.723, 15.552], [0.099, 1.035, 19.356], [8.585, 5.636, 19.528], [3.462, 9.751, 21.956], [6.956, 5.759, 23.544], [8.704, 3.095, 22.442], [8.438, 10.216, 18.399], [8.476, 2.888, 14.404], [5.529, 9.611, 18.166], [0.129, 8.536, 18.013], [6.954, 0.509, 23.542], [8.705, 8.345, 22.439], [3.534, 3.301, 18.227], [1.703, 4.461, 23.915], [8.709, 9.718, 23.907], [3.269, 0.846, 18.862], [8.544, 1.788, 18.706], [1.705, 8.342, 22.439], [0.769, 2.901, 14.245], [8.703, 3.158, 20.35], [2.186, 6.882, 14.425], [5.203, 1.658, 23.97], [5.204, 3.097, 22.442], [5.208, 8.343, 22.44], [1.699, 6.904, 23.969], [6.956, 9.755, 21.959], [10.451, 5.757, 23.545], [6.935, 9.513, 19.765], [1.721, 3.555, 20.154], [1.706, 3.095, 22.44], [3.452, 5.757, 23.547], [5.87, 1.278, 16.806], [8.703, 1.658, 23.969], [6.957, 4.503, 21.96], [10.32, 9.606, 19.717], [5.344, 8.297, 20.337], [1.196, 1.825, 16.704], [8.564, 8.014, 15.847], [9.686, 1.81, 12.973], [7.042, 9.468, 16.596], [3.394, 7.787, 17.293], [0.81, 5.098, 15.818], [3.575, 1.769, 14.627], [0.545, 5.138, 12.71], [0.331, 0.254, 13.792], [7.082, 7.736, 18.188], [9.881, 3.512, 16.037], [3.431, 4.316, 14.086], [3.712, 8.12, 15.256], [5.494, 5.55, 19.035], [8.415, 5.343, 16.424], [1.036, 8.722, 13.653], [1.67, 5.034, 14.238], [9.424, 7.849, 9.694], [7.012, 3.962, 12.042], [5.77, 3.288, 14.869], [9.065, 6.954, 17.84], [7.102, 1.945, 15.424]]}, "structure_after_r2SCAN": {"cell_angstrom": [10.5, 10.5, 29.0], "elements": "Si O O O O Si Si O O O Si O Si O O Si Si O Si Si O O O O O O O Si O O Si O O O O O O O Si O Si Si O O Si O Si O O O O Si O O O O Si O O O Si O O Si O O Si O O Si Si Si O Hf Hf O O O O O O O O Hf O Hf O O O O O Hf O Hf O Hf O O O O O Hf Hf O O Hf Hf O O O O O Hf Hf O O O O Hf Hf O O O O Hf Hf O O O O Hf Hf O O Hf Hf O Hf Hf O O O Hf O O O Lu Lu O O O O O O Lu O Lu O O Lu Nb O O O Lu Nb", "tags": "0000010110110111001010101011001011000011011001010110110111100001101001002212221211111122212121211221211122121112221111221221121112222221122122111111111111111111111111", "positions_angstrom": [[2.89, 8.423, 5.601], [7.888, 6.806, 5.949], [8.286, 2.009, 6.927], [9.665, 8.575, 5.453], [4.387, 8.602, 5.026], [7.259, 10.207, 11.223], [6.776, 9.222, 8.482], [4.116, 3.393, 9.568], [10.444, 7.829, 12.02], [8.072, 8.752, 7.619], [9.916, 8.773, 10.867], [0.25, 5.484, 10.098], [1.938, 3.24, 6.668], [6.472, 7.897, 9.402], [7.999, 5.756, 13.459], [9.341, 6.118, 9.633], [1.843, 8.073, 8.142], [3.144, 2.26, 6.188], [4.364, 2.401, 14.119], [1.388, 6.0, 6.143], [6.149, 2.13, 10.279], [4.971, 0.527, 5.436], [2.614, 8.667, 12.382], [1.742, 9.541, 5.244], [8.316, 5.481, 10.704], [8.966, 5.626, 8.137], [6.191, 9.098, 11.71], [7.404, 5.381, 12.006], [0.643, 9.047, 7.601], [0.4, 2.81, 6.364], [0.451, 1.033, 9.91], [2.182, 4.626, 5.905], [4.263, 7.68, 10.58], [7.154, -0.563, 14.87], [7.006, 9.18, 5.191], [5.868, 2.868, 5.88], [1.496, 6.551, 7.674], [10.315, 5.756, 5.845], [2.761, 7.741, 11.094], [6.182, 6.414, 11.713], [8.16, 8.385, 6.024], [6.274, 2.414, 11.834], [7.218, 1.078, 12.174], [10.125, 0.452, 5.973], [8.85, 5.644, 6.514], [2.058, 1.442, 9.82], [0.329, 9.528, 6.063], [1.98, 8.117, 9.72], [4.987, 1.571, 7.939], [10.211, 1.84, 11.08], [2.337, 6.24, 11.541], [9.874, 1.693, 6.945], [7.122, 10.367, 9.593], [4.847, 2.358, 12.562], [2.157, 7.042, 5.166], [2.375, 9.066, 15.328], [5.807, 7.74, 10.866], [1.997, 3.755, 10.945], [8.752, 9.72, 11.606], [5.635, 9.435, 7.356], [4.702, 1.822, 6.347], [6.578, 3.609, 8.242], [3.113, 8.473, 7.218], [1.221, 5.11, 11.311], [0.337, 9.949, 10.254], [1.97, 3.516, 8.253], [2.547, 2.986, 9.652], [10.328, 1.296, 8.43], [8.047, 4.34, 6.05], [5.448, 2.717, 8.983], [7.188, 3.207, 6.772], [5.518, 9.542, 5.742], [3.332, 0.934, 22.366], [10.331, -0.536, 23.759], [1.665, 6.508, 18.79], [6.827, 0.934, 22.37], [5.076, 3.421, 24.135], [5.082, 5.862, 24.186], [5.064, 2.217, 20.527], [5.083, 8.671, 24.132], [8.509, 0.994, 16.844], [0.388, 5.006, 18.889], [8.607, 7.584, 20.53], [4.913, 6.529, 18.823], [6.596, 0.036, 19.893], [10.145, 3.536, 20.025], [10.328, 3.462, 22.178], [10.326, 6.185, 22.373], [10.337, 8.713, 22.174], [10.038, 2.388, 18.419], [1.584, 8.668, 24.129], [1.775, 0.464, 15.014], [3.329, 3.462, 22.18], [3.549, 3.511, 20.002], [10.329, 0.936, 22.372], [6.837, 3.415, 20.018], [1.394, 7.554, 20.444], [3.33, 6.183, 22.376], [8.577, 3.421, 24.134], [6.857, 2.161, 18.532], [6.834, 6.181, 22.367], [1.678, 1.135, 18.687], [7.456, 5.856, 15.34], [3.107, 5.423, 19.67], [1.584, 0.61, 24.182], [3.332, -0.536, 23.757], [5.001, 0.599, 18.737], [8.576, 5.866, 24.193], [5.755, 6.939, 15.756], [0.023, 0.053, 19.472], [8.433, 4.622, 19.737], [3.336, 8.708, 22.175], [6.83, 4.715, 23.762], [8.578, 2.051, 22.661], [8.322, 9.28, 18.596], [8.478, 2.081, 14.58], [5.386, 8.768, 18.414], [0.019, 7.577, 18.254], [6.829, -0.534, 23.761], [8.579, 7.301, 22.658], [3.447, 2.325, 18.416], [1.577, 3.418, 24.134], [8.584, 8.674, 24.126], [3.11, -0.144, 18.931], [8.45, 0.842, 18.85], [1.579, 7.299, 22.658], [0.771, 2.381, 14.294], [8.588, 2.134, 20.554], [2.19, 6.247, 14.55], [5.077, 0.614, 24.188], [5.079, 2.053, 22.66], [5.083, 7.299, 22.659], [1.573, 5.86, 24.188], [6.83, 8.711, 22.177], [10.325, 4.714, 23.764], [6.819, 8.545, 19.986], [1.599, 2.541, 20.34], [1.58, 2.052, 22.658], [3.327, 4.713, 23.765], [5.847, 0.338, 16.939], [8.578, 0.614, 24.188], [6.831, 3.459, 22.179], [10.224, 8.644, 19.942], [5.214, 7.328, 20.556], [1.159, 1.154, 16.755], [8.458, 7.243, 16.167], [9.684, 1.226, 12.983], [6.907, 8.68, 16.81], [3.267, 6.902, 17.556], [0.71, 4.453, 15.943], [3.528, 1.081, 14.428], [0.571, 4.825, 12.798], [0.351, -0.32, 13.855], [6.909, 6.837, 18.449], [9.85, 2.745, 16.21], [3.392, 3.696, 14.381], [3.621, 7.403, 15.57], [5.376, 4.576, 19.31], [8.347, 4.544, 16.54], [1.109, 8.106, 13.673], [1.58, 4.351, 14.366], [9.356, 7.745, 9.733], [6.971, 3.816, 12.161], [5.722, 2.447, 15.008], [8.903, 6.045, 18.114], [7.068, 1.096, 15.528]]}, "run_times": ["melt and quench of 2 cells with the learned potential PET-MAD, 64 runs (166 atoms): 3,004 to 6,030 s each on 4 vCPUs (AMD EPYC).", "r²SCAN relaxation, 127 runs (166 atoms): 113 to 1,209 s each on 16 vCPUs (AMD EPYC, Intel Xeon).", "HSE06 single point, 4 runs (166 atoms): 428 to 587 s each on 16 vCPUs (AMD EPYC)."]}